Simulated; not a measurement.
{"material": "amorphous Sb₃₈Ge₁₉Ag₁₃Te₃₀", "nominal_atomic_percent": {"Ag": 13.0, "Ge": 19.0, "Sb": 38.0, "Te": 30.0}, "how_its_cells_were_made": "The learned potential PET-MAD-S 1.6 cooled 6 melts of about 100 atoms (starting temperature 1000 to 1100 K) at 7.8 to 8.5 K/ps, under 1 GPa and with its pressure corrected to DFT's, to 45% of their starting temperature, and then to 300 K in a few ps. VASP, in r²SCAN+rVV10 without spin, then relaxed each glass's atoms and volume at 0 K. The melts were cooled under a load, which was chosen to bring six trial glasses near their measured densities. So fast a quench leaves more disorder than a real glass has, and the composition may really crystallise or unmix.", "cell": "Number 2 of 6. One cell's values scatter about the glass's.", "atoms_in_the_cell": {"Ag": 13, "Ge": 19, "Sb": 39, "Te": 31}, "structure": {"method": "A learned potential's quench, last relaxed in r²SCAN+rVV10 by our DFT code.", "cubic_cell_side_angstrom": 14.471, "positions_angstrom": {"Ag": [[13.48, 3.72, 13.02], [12.0, 0.9, 3.26], [13.05, 5.85, 11.19], [1.3, 8.32, 8.04], [4.46, 6.37, 7.74], [9.06, 0.48, 6.31], [8.95, 8.66, 8.34], [1.17, 4.83, 0.53], [3.77, 11.98, 12.83], [6.72, 2.54, 10.26], [12.24, 11.06, 6.03], [3.49, 11.84, 2.88], [8.68, 8.12, 11.22]], "Ge": [[5.0, 0.0, 8.92], [12.93, 13.09, 0.09], [5.35, 5.87, 13.1], [7.69, 1.56, 2.67], [2.04, 1.35, 6.12], [2.35, 3.06, 8.77], [9.93, 3.77, 0.76], [8.1, 4.3, 8.87], [7.56, 14.28, 8.43], [10.14, 0.45, 12.08], [1.28, 0.97, 9.73], [12.37, 0.54, 6.84], [11.73, 6.34, 7.94], [6.32, 9.49, 0.64], [12.84, 8.5, 3.25], [10.03, 1.37, 14.37], [3.24, 11.29, 5.44], [12.15, 3.05, 6.8], [9.15, 11.3, 4.11]], "Sb": [[11.51, 2.02, 10.4], [0.44, 8.31, 5.34], [13.46, 4.38, 8.71], [1.51, 5.46, 7.71], [3.93, 14.21, 1.45], [1.06, 5.5, 12.31], [5.76, 1.59, 13.99], [8.71, 5.21, 4.97], [4.72, 6.65, 10.6], [1.66, 4.38, 5.08], [4.03, 9.18, 7.01], [11.4, 12.54, 12.44], [7.4, 7.49, 13.66], [0.51, 11.16, 5.76], [6.4, 11.75, 13.67], [3.3, 14.08, 11.05], [9.79, 6.01, 9.88], [2.44, 6.9, 3.68], [11.21, 7.2, 1.13], [3.11, 1.77, 12.94], [11.39, 6.61, 5.1], [12.26, 10.78, 8.92], [8.55, 6.04, 1.42], [14.0, 11.73, 11.07], [3.14, 4.01, 11.16], [9.45, 3.16, 6.81], [13.87, 9.23, 12.57], [0.3, 0.86, 4.04], [11.03, 8.57, 12.96], [4.03, 1.79, 3.46], [6.17, 12.62, 1.91], [5.76, 3.43, 1.74], [12.25, 11.23, 1.93], [0.53, 10.28, 0.55], [4.34, 9.26, 2.47], [6.54, 11.82, 5.03], [10.05, 10.83, 14.44], [4.94, 11.05, 9.0], [2.15, 7.96, 11.3]], "Te": [[9.9, 2.89, 3.32], [6.64, 0.59, 4.84], [1.51, 2.34, 1.94], [4.88, 2.55, 8.12], [6.04, 9.26, 10.94], [11.06, 14.02, 8.86], [8.93, 13.98, 1.5], [3.14, 9.38, 13.58], [11.13, 13.49, 5.03], [7.7, 14.44, 11.16], [1.86, 10.83, 9.21], [7.01, 3.86, 12.69], [10.74, 4.58, 12.15], [0.72, 12.53, 3.22], [0.29, 14.11, 7.58], [3.88, 5.58, 0.86], [13.01, 4.14, 4.61], [13.95, 1.27, 11.69], [1.02, 13.03, 13.96], [12.58, 1.22, 0.62], [13.19, 8.07, 9.33], [10.12, 9.34, 5.76], [7.41, 6.51, 7.47], [0.25, 7.42, 1.59], [9.8, 10.58, 10.23], [7.66, 11.6, 7.72], [6.1, 8.89, 4.79], [12.47, 4.67, 1.01], [4.49, 5.17, 5.24], [3.85, 13.67, 6.6], [8.5, 9.35, 2.26]]}}, "density": {"method": "The volume that VASP's r²SCAN+rVV10 gave after the learned potential's quench.", "known_error": "It was about 4% under the measured density in 32 chalcogenide glasses and films.", "g_per_cm3": 6.29}, "thermal_conductivity": {"method": "Calculated by the harmonic theory of Allen and Feldman, in r²SCAN+rVV10 without spin, by our plane-wave PAW DFT code. That relaxed the cell's atoms again at its volume, to 0.003 eV/Å, and found its force constants by perturbation theory, at 420 eV and Γ. They were interpolated to 4×4×4 wavevectors. The long-ranged forces of the Born charges are left out in this cell, where the filled and empty levels at that k-point, which may be a defect's, lie within 0.5 eV, and the levels there are smeared by 0.05 eV. A mode's diffusivity sums its couplings to the others by the heat flux, and we gave that sum's delta function a Gaussian's standard deviation of 0.3 meV, which is four spacings of the lower half of the modes. The modes have Bose–Einstein statistics, and the structure is frozen at every temperature. Anharmonicity, the long free paths of sound waves, any electrons' heat and a film's interfaces are left out.", "known_error": "It usually reads low, and it failed its check on changes. For about 35 chalcogenide glasses and films at room temperature, it gave a median of about 0.75 of the measured value, and 0.6 to 1.15 for eight in ten. Most bulk selenides read about 0.7, as did Ge₂Sb₂Te₅, the best-measured film, while one laboratory's films and two Te-rich glasses mostly read high. It followed the changes among bulk Ge–Ga–Se glasses, but among like tellurides it did worse than assuming none. Other temperatures are unchecked, and many such glasses soften or crystallise below 600 K.", "at_300_k_w_per_m_k": 0.175, "along_x_y_and_z_at_300_k_w_per_m_k": [0.174, 0.174, 0.177], "by_temperature_w_per_m_k": {"100 K": 0.164, "150 K": 0.171, "200 K": 0.173, "250 K": 0.175, "300 K": 0.175, "400 K": 0.176, "500 K": 0.176, "600 K": 0.176}}, "run_times": ["r²SCAN+rVV10 relaxation, perturbation theory and Allen–Feldman sums in our DFT code (102 atoms): 3,869 s on 16 vCPUs (AMD EPYC)."]}